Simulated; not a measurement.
{"formula": "SrSc2Se4", "space_group": "Cmcm", "property": "Bader charges", "method": {"name": "r²SCAN+rVV10, with Bader's analysis of the density", "program": "our DFT code", "known_error": "In our tests on over 100 crystals, our DFT code's and VASP's mean charges of an element differed by 0.01 e in the median, and by about 0.3 e at most, in perchlorates, where our DFT code's match a calculation with all the electrons."}, "notes": ["Sites are numbered by element in the order of the structure's list, and are given only where an element's atoms differ by 0.05 e or more.", "A Bader charge is not an oxidation state: in a salt it's usually smaller, and in an alloy it also counts how the atoms share the space.", "Our own script averages the atoms' charges, and gives any maximum of the density on a bond between two like atoms of a non-metal or metalloid to those atoms."], "caution": "The crystal's structure or ground state is in some doubt; see the notes after the results.", "values": {"mean_charges_e": {"Sr": 1.51, "Sc": 1.81, "Se": -1.28}, "charges_of_unlike_sites_e": {"Se1": -1.32, "Se2": -1.27, "Se3": -1.27}, "mean_basin_volumes_Å3": {"Sr": 18.7, "Sc": 10.8, "Se": 32.8}}, "structure": {"cell": {"a": 3.958, "b": 12.882, "c": 13.45}, "sites": [["Sr", "4c", 0, 0.1108, 0.25], ["Sc", "8f", 0, 0.3652, 0.067], ["Se", "4a", 0, 0, 0], ["Se", "4c", 0, 0.4346, 0.25], ["Se", "8f", 0, 0.2689, 0.6115]], "relaxed_in": "r²SCAN+rVV10", "starting_structure": "a calculated one from the Alexandria database"}, "ground_state": {"method": "r²SCAN+rVV10", "program": "our DFT code", "energy_above_hull_meV_per_atom": 29, "magnetic_order": "none"}, "notes_on_the_results": {"notes": ["The remaining notes are on the crystal's structure and ground state.", "The crystal lies 29 meV per atom above another structure of this formula, one built by analogy with a form of SrLu₂Se₄, in space group Pnma.", "At its size, the gap in r²SCAN+rVV10 is typically 20 to 40% too narrow, by our tests, and can be under half the real one."]}, "run_times": {"this_property": ["Our DFT code, r²SCAN+rVV10 single point with Bader charges (14 atoms, 180 k-points): 16 s on 16 vCPUs (AMD EPYC)."]}}